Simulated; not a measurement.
{"formula": "Ag2RhV2Se6", "space_group": "P-1", "property": "electric field gradients and quadrupole couplings", "method": {"name": "r²SCAN", "program": "dft", "known_error": "In our tests on 74 crystals, none a known magnet or with a U, 83 quadrupole couplings lay typically 10% from the measured ones, but small ones can be far off, and in four salts with nearly degenerate d orbitals Fe's Mössbauer splittings were mostly 1.6 to 3 times too large."}, "notes": ["The gradients are for atoms at rest. Vzz is the tensor's principal value of largest size. A coupling is the size of eQVzz/h, for the isotope's tabulated quadrupole moment Q (Stone, IAEA, INDC(NDS)-0833, 2021). A site's number counts its element's sites in the structure's order.", "The gradients are those of the magnetic state, whose order, uneven filling of the orbitals or slight distortion can give a site a gradient or an asymmetry that the structure's symmetry forbids. Where it makes a site's atoms differ, the largest is given. An NQR line leaves out the hyperfine field of that order, which would split it.", "The remaining notes are on the crystal's structure and ground state.", "r²SCAN can choose the wrong magnetic order, or give one to a crystal that really has none."], "caution": "Some of these results are doubtful; see the notes after them.", "structure": {"cell": {"a": 6.036, "b": 6.133, "c": 7.757, "alpha": 78.2, "beta": 89.16, "gamma": 63.55}, "sites": [["Ag", "2i", 0.2904, 0.8595, 0.5075], ["Rh", "1a", 0, 0, 0], ["V", "2i", 0.2785, 0.3333, 0.9958], ["Se", "2i", 0.0457, 0.5994, 0.2114], ["Se", "2i", 0.3158, 0.7226, 0.8336], ["Se", "2i", 0.369, 0.9281, 0.189]], "relaxed_in": "r²SCAN", "starting_structure": "a calculated one from the Alexandria database"}, "values": {"sites": {"Ag": {"Vzz_1e21_V_per_m2": -18.3, "asymmetry": 0.02}, "Rh": {"Vzz_1e21_V_per_m2": -7.45, "asymmetry": 0.73}, "V": {"Vzz_1e21_V_per_m2": 3.42, "asymmetry": 0.29, "Vzz_axis": "at 28° to its shortest bond (to Se)", "isotope": "51V", "quadrupole_coupling_size_MHz": 4.3, "highest_NQR_line_MHz": 0.914}, "Se1": {"Vzz_1e21_V_per_m2": 21.4, "asymmetry": 0.4}, "Se2": {"Vzz_1e21_V_per_m2": -9.29, "asymmetry": 0.95}, "Se3": {"Vzz_1e21_V_per_m2": 15.9, "asymmetry": 0.67}}}, "ground_state": {"method": "r²SCAN", "program": "dft", "energy_above_hull_meV_per_atom": 41, "magnetic_order": "ferromagnetic"}, "notes_on_the_results": {"notes": ["By Löwdin's projections, V's d orbitals hold 3.72 electrons, and dxy + dx²−y² − (dxz + dyz)/2 − dz² is +0.24, with z along the axis of Vzz. These counts move charge from anions to cations, so they compare only between sites with like neighbours, and to about 0.03 electron. A positive imbalance makes Vzz more positive, but uneven p orbitals, which aren't counted, often outweigh it.", "Where the asymmetry is near 1, Vzz's sign and axis say little.", "The remaining notes are on the crystal's structure and ground state.", "The crystal's relaxation began in space group C2/m with 11 atoms in the primitive cell, and didn't keep that symmetry.", "Without a U, the gap in r²SCAN of a compound with moments on an open d shell can be several times too narrow."]}, "run_times": {"this_property": ["r²SCAN single point with electric field gradients (22 atoms, 96 k-points, spin-polarised): 2.4 min on 16 vCPUs (Intel Xeon).", "r²SCAN single point (22 atoms, 96 k-points, spin-polarised): 2.8 min on 16 vCPUs (Intel Xeon).", "Together these used 82 vCPU-minutes."]}}